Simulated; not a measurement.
{"formula": "Li(O2)4", "space_group": "R-3m", "property": "band gap", "method": {"name": "HSE06, without phonons or spin–orbit coupling", "program": "dft", "known_error": "In our tests HSE06 and r²SCAN disagreed on which magnets are half-metals, as on Co₂MnSi and Co₂FeSi, and we have no test of one spin's gap against measurement."}, "notes": ["HSE06 exaggerates a metal's splitting of the spins, and can make a half-metal of one that really has no such gap, or no moments.", "The calculation keeps the crystal's symmetry, so it could miss a gap that needs orbitals or charges to order, or atoms to pair.", "The remaining notes are on the crystal's structure and ground state.", "r²SCAN can give a metal moments that are too large, or that the real one lacks, and can choose the wrong order."], "caution": "The crystal's structure or ground state is in some doubt; see the notes after the results.", "values": {"band_gap_eV": 0.0, "gap_of_one_spin_eV": 4.13, "sizes_of_the_largest_moments_within_atomic_spheres_μB": {"O": 0.55}}, "structure": {"cell": {"a": 5.764, "c": 11.387}, "sites": [["Li", "3a", 0, 0, 0], ["O", "6c", 0, 0, 0.4472], ["O", "18h", 0.1661, 0.8339, 0.7789]], "relaxed_in": "r²SCAN", "starting_structure": "a calculated one from the Materials Project"}, "ground_state": {"method": "r²SCAN", "program": "dft", "energy_above_hull_meV_per_atom": 56, "band_gap_eV": 0.0, "magnetic_order": "ferrimagnetic", "kind_of_order_is_decided_in_this_method": false}, "notes_on_the_results": {"notes": ["The bands touch, cross or nearly do, so any gap is under 0.05 eV.", "The band edges aren't followed once the gap has closed, so how far the bands overlap or have crossed is unknown.", "It is a half-metal in HSE06: the majority spin has a gap of 4.13 eV, with the Fermi level about 2.4 eV above the gap's lower edge.", "In r²SCAN it is a half-metal too.", "The remaining notes are on the crystal's structure and ground state.", "The crystal's relaxation moved far from the starting structure.", "The crystal's relaxation began in space group C2 with 9 atoms in the primitive cell, and ended within 0.03 Å of the higher symmetry of space group R-3m.", "The magnetic order is undecided, since the lowest states are too close to rank with confidence.", "The crystal's O₂ or O₃ groups have unpaired electrons, which r²SCAN spreads into a band. The superoxides of K, Rb and Cs are really insulators (Kováčik et al., 2012, arXiv:1206.1423), and this crystal may well be one too."]}, "run_times": {"this_property": ["HSE06 single point with band energies (9 atoms, 150 k-points, bands at 7 k-points, spin-polarised): 46 s on 16 vCPUs (AMD EPYC)."]}}